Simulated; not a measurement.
{"material": "amorphous SiO₂/largely crystalline HfO₂ with an oxide layer of 75% Ti and 25% Bi", "family": "dipole layers between amorphous silica and largely crystalline hafnia", "design": {"dopant": "Ti", "codopant": "Bi", "share": 25}, "added_cations_1e14_per_cm2": {"Bi": 1.81, "Ti": 5.44}, "method": "Learned potentials made this structure. NEP89 quenched the two films, and PET-MAD relaxed them, and then, with every mass set to 25 u, melted the middle of the stack at 5000 K, held it at 3200 K for 4.5 ps, cooled it to 1400 K in 9 ps and then to 100 K, and relaxed it. r²SCAN at 500 eV (PAW, Γ point, dipole correction) then relaxed it for up to 12 steps, towards 0.12 eV/Å. Atoms tagged 0 stayed where the potentials put them, and those tagged 2 moved as one body. The undoped stacks' and crystalline oxides' values were calculated beforehand in the DFT code, with the same PAW files. A threshold shift is the vacuum step of a blank, which is the same stack with a layer of HfO₂, less this stack's.", "check_against_measurements": "This method missed its check: for six elements, differences between mean shifts were 0.32 V off, where 0.25 was allowed and predicting no change gives 0.44. That supports a large change's direction, and not its size. The other quantities are unchecked. No measured shift was compared for Bi. Measured with Ti alone, in other stacks: about +0.25 V for 1 nm of its oxide (Maeng et al., Applied Physics Letters 96, 082905, 2010).", "limits": "There is no silicon channel, gate metal or fixed charge, and the layer was put at the interface by hand. The potentials have no explicit long-range electrostatics. PET-MAD's energies favour large dipoles more than r²SCAN's do, so it probably exaggerates differences between layers. The slab's free faces can set its gap. The melt's height is fixed by an assumed volume for each oxide, which the added thickness mostly repeats.", "note": "This is one small glass. Its step scatters from glass to glass by 0.6 to 1.2 V, depending on the layer, so only the mean of many is a prediction. A state's shares are as the DFT code divides it among the atoms, and another division would give other shares.", "zero_of_the_shifts": "The blank only adds HfO₂ to HfO₂, which should shift nothing, yet its vacuum step lies 0.26 ± 0.05 V from that of the stack with no layer, for an unknown cause. So the zero of these shifts is unsure by about that much, and those from the blank were mostly more negative than the measured ones.", "threshold_shift_of_all_cells_V": {"mean": -0.28, "standard_error": 0.057, "cells": 126, "mean_from_the_stack_with_no_layer": -0.018}, "r2SCAN": {"vacuum_step_hafnia_less_silica_eV": -0.713, "slab_gap_eV": 2.875, "highest_filled_state_shares": {"O": 0.95, "Si": 0.0, "Hf": 0.03, "Ti": 0.01, "Bi": 0.01}, "lowest_empty_state_shares": {"O": 0.21, "Si": 0.02, "Hf": 0.0, "Ti": 0.76, "Bi": 0.0}, "threshold_shift_V": -0.252, "largest_force_left_eV_per_angstrom": 0.084, "dopants": {"Bi": {"effective_coordination_number": 3.57, "oxygen_bond_angstrom": 2.173, "share_of_its_oxygens_on_Si": 0.25, "share_of_its_oxygens_on_Hf": 0.62}, "Ti": {"effective_coordination_number": 4.37, "oxygen_bond_angstrom": 1.87, "share_of_its_oxygens_on_Si": 0.3, "share_of_its_oxygens_on_Hf": 0.57}}, "Si_O_Si_bridges": 43, "oxygens_on_one_Si": 10, "O_O_bonds": 0}, "HSE06_on_that_structure": {"vacuum_step_hafnia_less_silica_eV": -0.763, "slab_gap_eV": 4.121}, "structure_from_the_learned_potentials": {"cell_angstrom": [10.5, 10.5, 29.0], "elements": "O Si Si Si O O O Si O O O O O O O Si O O Si Si O O Si O O Si O O Si O Si O Si O Si O O O Si O O O O O Si Si O O O Si O O O O Si O O Si O O O O O Si O Si O Si Si Si O O O O Hf O O O Hf Hf O Hf O Hf Hf O O Hf O O O O Hf O O O O Hf Hf O O O Hf O O Hf O O O O Hf O Hf Hf O O Hf Hf Hf O O O O O O O O O Hf O O Hf Hf Hf Hf O O O O Hf O O O O Ti O Ti O O O O O O O Ti O O Bi Ti O O O Ti Ti O O Bi", "tags": "00010101100101010011101101110001011110000001000010010101011110101100010112121211111222221212111212222222112122211212121121221211112122121122211111111111111111111111111", "positions_angstrom": [[7.743, 0.365, 5.658], [9.655, 6.299, 8.276], [7.18, 1.645, 6.533], [8.893, 6.613, 11.252], [1.966, 5.513, 5.86], [2.619, 3.825, 9.786], [10.245, 7.582, 7.491], [1.865, 9.164, 10.349], [0.597, 10.092, 10.68], [6.762, 8.245, 5.463], [7.498, 1.3, 8.111], [7.378, 10.118, 10.205], [8.402, 5.485, 7.626], [2.812, 0.472, 13.502], [0.429, 5.288, 8.198], [7.19, 9.579, 14.531], [3.124, 0.401, 6.884], [3.268, 7.054, 7.622], [1.336, 6.605, 12.117], [2.622, 4.089, 11.374], [7.848, 5.404, 11.445], [9.973, 4.476, 5.906], [5.12, 2.618, 12.704], [4.957, 2.466, 14.301], [5.882, 6.712, 7.45], [7.684, 4.312, 12.655], [8.371, 8.063, 11.704], [5.815, 8.449, 11.304], [1.796, 0.036, 7.754], [5.55, 1.588, 6.333], [4.544, 6.226, 8.208], [1.622, 7.712, 10.916], [3.195, 3.532, 8.3], [9.25, 6.792, 9.71], [10.46, 2.781, 12.422], [0.397, 1.806, 13.613], [9.118, 3.567, 12.806], [1.057, 1.199, 8.648], [6.973, 10.341, 8.66], [4.412, 6.795, 5.324], [4.245, 4.676, 7.826], [9.366, 8.758, 5.472], [4.045, 2.17, 8.409], [3.95, 3.569, 12.101], [7.913, 9.271, 6.052], [8.308, 4.665, 6.228], [7.144, 5.593, 5.425], [2.264, 9.379, 8.799], [1.243, 3.734, 12.136], [2.872, 6.86, 6.044], [5.365, 10.351, 8.302], [4.573, 6.53, 9.803], [7.734, 9.245, 7.701], [3.263, 9.528, 11.238], [6.051, 6.814, 5.839], [10.245, 2.053, 10.95], [7.751, 3.126, 6.202], [7.232, 9.199, 11.552], [8.401, 10.388, 15.278], [2.341, 1.403, 11.003], [4.747, 7.315, 15.646], [1.903, 3.441, 7.288], [10.272, 6.227, 12.022], [0.908, 4.65, 6.765], [2.571, 5.69, 11.576], [3.334, 0.551, 11.984], [0.64, 10.018, 6.783], [0.274, 8.526, 6.292], [4.538, 0.976, 7.451], [0.878, 1.154, 10.273], [1.712, 7.989, 5.654], [7.237, 10.018, 12.934], [1.624, 6.927, 13.654], [2.213, 5.822, 21.855], [10.109, 2.174, 19.349], [10.186, 2.327, 21.648], [5.976, 4.21, 16.263], [2.214, 9.323, 21.858], [4.912, 2.304, 19.474], [6.472, 6.191, 15.423], [8.646, 9.154, 17.847], [9.928, 5.884, 19.568], [0.82, 9.29, 17.967], [3.679, 9.321, 23.255], [6.344, 0.578, 22.153], [7.459, 2.329, 21.856], [4.931, 5.827, 21.671], [6.344, 7.576, 22.154], [10.166, 8.411, 15.6], [4.974, 0.575, 23.628], [3.37, 9.173, 17.692], [7.789, 4.078, 23.672], [10.002, 9.375, 19.562], [6.011, 4.1, 19.868], [8.933, 3.538, 18.546], [7.456, 9.328, 21.858], [6.014, 7.591, 20.068], [3.679, 2.321, 23.255], [8.936, 2.326, 23.236], [10.228, 7.577, 23.603], [7.788, 0.579, 23.671], [10.184, 5.826, 21.648], [3.678, 5.821, 23.253], [4.931, 9.327, 21.672], [3.521, 7.659, 19.678], [2.091, 0.459, 17.895], [2.531, 7.571, 23.672], [8.855, 7.738, 19.875], [2.531, 4.072, 23.671], [4.974, 7.573, 23.629], [1.099, 0.572, 22.136], [6.495, 2.204, 18.103], [2.047, 7.553, 18.191], [1.099, 4.071, 22.134], [3.495, 3.873, 20.093], [2.531, 0.571, 23.676], [7.094, 4.278, 18.058], [8.936, 5.825, 23.236], [4.565, 5.883, 19.61], [5.749, 6.087, 18.043], [10.229, 4.073, 23.604], [7.288, 5.142, 13.958], [10.226, 0.576, 23.604], [4.974, 4.075, 23.63], [8.002, 5.672, 19.241], [4.932, 2.328, 21.672], [6.047, 0.556, 20.024], [6.179, 9.302, 18.134], [4.694, 9.354, 19.481], [0.888, 0.476, 16.028], [2.214, 2.32, 21.858], [7.367, 7.491, 18.473], [1.098, 7.572, 22.134], [8.935, 9.326, 23.236], [7.489, 0.442, 18.398], [7.458, 5.827, 21.857], [9.409, 1.008, 17.685], [7.914, 6.224, 16.774], [7.789, 7.576, 23.67], [6.344, 4.077, 22.154], [10.184, 9.326, 21.648], [1.325, 2.365, 18.178], [0.897, 0.482, 19.936], [8.726, 0.526, 19.972], [4.304, 3.357, 15.776], [3.332, 0.966, 16.252], [9.779, 9.982, 16.382], [2.852, 5.63, 18.355], [3.949, 4.958, 14.848], [5.876, 10.258, 15.219], [0.744, 4.16, 19.918], [3.906, 3.131, 17.743], [6.562, 3.199, 12.272], [3.618, 0.684, 19.284], [3.346, 6.6, 14.708], [7.2, 7.977, 14.698], [4.826, 1.164, 11.964], [3.956, 9.588, 15.422], [2.378, 3.895, 18.718], [2.343, 3.128, 15.34], [4.17, 7.215, 13.013], [0.24, 6.361, 17.799], [1.801, 1.546, 14.818], [4.284, 7.587, 11.318], [2.115, 7.021, 16.123], [0.864, 7.554, 19.976], [0.045, 6.431, 15.63]]}, "structure_after_r2SCAN": {"cell_angstrom": [10.5, 10.5, 29.0], "elements": "O Si Si Si O O O Si O O O O O O O Si O O Si Si O O Si O O Si O O Si O Si O Si O Si O O O Si O O O O O Si Si O O O Si O O O O Si O O Si O O O O O Si O Si O Si Si Si O O O O Hf O O O Hf Hf O Hf O Hf Hf O O Hf O O O O Hf O O O O Hf Hf O O O Hf O O Hf O O O O Hf O Hf Hf O O Hf Hf Hf O O O O O O O O O Hf O O Hf Hf Hf Hf O O O O Hf O O O O Ti O Ti O O O O O O O Ti O O Bi Ti O O O Ti Ti O O Bi", "tags": "00010101100101010011101101110001011110000001000010010101011110101100010112121211111222221212111212222222112122211212121121221211112122121122211111111111111111111111111", "positions_angstrom": [[7.743, 0.365, 5.658], [9.655, 6.299, 8.276], [7.18, 1.645, 6.533], [8.872, 6.606, 11.219], [1.966, 5.513, 5.86], [2.584, 3.812, 9.761], [10.245, 7.582, 7.491], [1.811, 9.162, 10.334], [0.556, 10.103, 10.667], [6.762, 8.245, 5.463], [7.498, 1.3, 8.111], [7.413, 10.128, 10.196], [8.402, 5.485, 7.626], [2.825, 0.555, 13.408], [0.429, 5.288, 8.198], [7.164, 9.529, 14.516], [3.124, 0.401, 6.884], [3.268, 7.054, 7.622], [1.308, 6.594, 12.046], [2.596, 4.09, 11.341], [7.846, 5.376, 11.325], [9.973, 4.476, 5.906], [5.136, 2.595, 12.56], [5.044, 2.393, 14.148], [5.882, 6.712, 7.45], [7.638, 4.311, 12.55], [8.316, 8.031, 11.694], [5.776, 8.521, 11.232], [1.796, 0.036, 7.754], [5.55, 1.588, 6.333], [4.544, 6.226, 8.208], [1.528, 7.704, 10.846], [3.195, 3.532, 8.3], [9.262, 6.836, 9.692], [10.427, 2.807, 12.407], [0.387, 1.854, 13.607], [9.08, 3.59, 12.794], [1.057, 1.199, 8.648], [6.973, 10.341, 8.66], [4.412, 6.795, 5.324], [4.245, 4.676, 7.826], [9.366, 8.758, 5.472], [4.045, 2.17, 8.409], [3.924, 3.564, 12.064], [7.913, 9.271, 6.052], [8.308, 4.665, 6.228], [7.144, 5.593, 5.425], [2.264, 9.379, 8.799], [1.213, 3.757, 12.106], [2.872, 6.86, 6.044], [5.365, 10.351, 8.302], [4.586, 6.506, 9.796], [7.734, 9.245, 7.701], [3.202, 9.51, 11.236], [6.051, 6.814, 5.839], [10.216, 2.071, 10.936], [7.751, 3.126, 6.202], [7.216, 9.2, 11.531], [8.37, 10.352, 15.259], [2.314, 1.416, 10.947], [4.693, 7.375, 15.505], [1.903, 3.441, 7.288], [10.24, 6.216, 12.006], [0.908, 4.65, 6.765], [2.54, 5.694, 11.483], [3.328, 0.565, 11.891], [0.64, 10.018, 6.783], [0.274, 8.526, 6.292], [4.538, 0.976, 7.451], [0.842, 1.163, 10.261], [1.712, 7.989, 5.654], [7.224, 9.992, 12.922], [1.645, 6.906, 13.569], [2.321, 5.739, 21.619], [10.222, 2.096, 19.126], [10.294, 2.244, 21.413], [6.156, 4.028, 16.109], [2.322, 9.24, 21.622], [5.05, 2.233, 19.272], [6.356, 6.097, 15.367], [8.79, 9.112, 17.662], [9.952, 5.71, 19.344], [0.907, 9.219, 17.75], [3.787, 9.238, 23.02], [6.452, 0.495, 21.918], [7.567, 2.246, 21.62], [5.039, 5.744, 21.436], [6.452, 7.493, 21.918], [10.215, 8.405, 15.379], [5.082, 0.492, 23.392], [3.444, 9.129, 17.474], [7.898, 3.995, 23.436], [10.115, 9.249, 19.361], [6.118, 4.054, 19.626], [9.188, 3.68, 18.434], [7.564, 9.245, 21.623], [6.11, 7.496, 19.807], [3.787, 2.238, 23.02], [9.044, 2.243, 23.0], [10.336, 7.494, 23.367], [7.896, 0.496, 23.435], [10.293, 5.742, 21.413], [3.786, 5.738, 23.018], [5.039, 9.244, 21.437], [3.633, 7.58, 19.436], [2.179, 0.397, 17.755], [2.639, 7.488, 23.436], [8.952, 7.636, 19.645], [2.639, 3.988, 23.436], [5.083, 7.49, 23.393], [1.207, 0.488, 21.901], [6.699, 2.157, 17.963], [2.12, 7.472, 17.999], [1.207, 3.988, 21.898], [3.627, 3.815, 19.901], [2.639, 0.488, 23.441], [7.266, 4.202, 17.853], [9.044, 5.742, 23.0], [4.698, 5.812, 19.36], [5.826, 6.038, 17.699], [10.338, 3.99, 23.369], [7.155, 5.162, 13.804], [10.335, 0.493, 23.368], [5.083, 3.992, 23.394], [7.998, 5.646, 19.055], [5.04, 2.245, 21.437], [6.173, 0.463, 19.794], [6.295, 9.222, 17.907], [4.81, 9.271, 19.251], [0.993, 0.446, 15.889], [2.322, 2.237, 21.622], [7.489, 7.44, 18.221], [1.207, 7.489, 21.898], [9.043, 9.243, 23.0], [7.604, 0.364, 18.18], [7.566, 5.744, 21.621], [9.477, 1.067, 17.462], [8.024, 6.107, 16.544], [7.897, 7.493, 23.435], [6.452, 3.994, 21.919], [10.292, 9.243, 21.413], [1.447, 2.311, 17.97], [1.021, 0.417, 19.687], [8.865, 0.443, 19.738], [4.437, 3.257, 15.661], [3.406, 1.013, 16.09], [9.878, 9.96, 16.199], [2.963, 5.551, 18.14], [4.259, 4.989, 14.829], [5.852, 10.236, 15.173], [0.904, 4.08, 19.723], [4.073, 3.069, 17.583], [6.555, 3.188, 12.082], [3.754, 0.615, 19.077], [3.364, 6.524, 14.62], [7.158, 7.934, 14.708], [4.824, 1.157, 11.794], [3.932, 9.588, 15.246], [2.488, 3.834, 18.551], [2.487, 3.21, 15.188], [4.199, 7.154, 12.918], [0.264, 6.31, 17.611], [1.871, 1.616, 14.734], [4.279, 7.606, 11.262], [2.111, 6.89, 15.981], [0.965, 7.467, 19.754], [-0.046, 6.394, 15.471]]}, "run_times": ["melt and quench of 2 cells with the learned potential PET-MAD, 64 runs (167 atoms): 2,158 to 6,281 s each on 4 vCPUs (AMD EPYC, Intel Xeon).", "r²SCAN relaxation, 128 runs (167 atoms): 103 to 1,185 s each on 16 vCPUs (AMD EPYC, Intel Xeon).", "HSE06 single point, 4 runs (167 atoms): 488 to 725 s each on 16 vCPUs (AMD EPYC, Intel Xeon)."]}